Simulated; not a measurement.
{"formula": "SrAg2GeTe4", "space_group": "I222", "property": "band gap", "method": {"name": "HSE06, without phonons or spin–orbit coupling, but for the values that name the coupling", "program": "dft", "known_error": "In our tests HSE06 closed several narrow gaps, of up to 0.3 eV, and an optical one of 0.75 eV. A zero can also be false where the real crystal has a lower symmetry."}, "notes": ["The calculation keeps the crystal's symmetry, so it could miss a gap that needs orbitals or charges to order, or atoms to pair.", "The remaining notes are on the crystal's structure and ground state.", "r²SCAN+rVV10 puts Cu's and Ag's filled d levels too high, so such a compound's gap is typically 0.6 to 1.1 eV too narrow, and can close."], "structure": {"cell": {"a": 7.548, "b": 7.662, "c": 8.424}, "sites": [["Ag", "4i", 0, 0, 0.3252], ["Sr", "2b", 0.5, 0, 0], ["Ge", "2d", 0, 0.5, 0], ["Te", "8k", 0.1995, 0.2999, 0.8268]], "relaxed_in": "r²SCAN+rVV10", "starting_structure": "a calculated one, made by putting other elements into a structure from the Materials Project or the Crystallography Open Database and relaxing it with the learned potential PET-OMat"}, "values": {"band_gap_eV": 0.0, "band_gap_with_spin_orbit_eV": 0.0}, "ground_state": {"method": "r²SCAN+rVV10", "program": "dft", "energy_above_hull_meV_per_atom": 27, "band_gap_eV": 0.0, "band_gap_with_spin_orbit_eV": 0.0, "magnetic_order": "none"}, "notes_on_the_results": {"notes": ["The bands touch, cross or nearly do, so any gap is under 0.05 eV.", "The band edges aren't followed once the gap has closed, so how far the bands overlap or have crossed is unknown.", "When HSE06 is made self-consistent with spin–orbit coupling, any gap is still under 0.05 eV."]}, "run_times": {"this_property": ["HSE06 single point with band energies, 2 runs (8 atoms, 4×4×4 k-mesh): 53 s (bands at 6 k-points) and 64 s (bands at 14 k-points) on 16 vCPUs (AMD EPYC).", "HSE06 single point (8 atoms, 4×4×4 k-mesh): 52 s on 16 vCPUs (AMD EPYC).", "HSE06+SOC single point with band energies, 4 runs (8 atoms, 4×4×4 k-mesh): from 4.5 min (bands at 4 k-points) to 5.3 min (bands at 14 k-points) on 32 vCPUs (AMD EPYC), summing to 20 min.", "Together these used 11 vCPU-hours."]}}